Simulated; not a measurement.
{"formula": "Ca", "space_group": "Fm-3m", "property": "relaxed structure and ground state", "method": {"name": "r²SCAN+rVV10", "program": "dft", "in_general": "The crystal is relaxed with density functional theory in a plane-wave PAW code, using r²SCAN+rVV10, with spin. That is r²SCAN, a meta-GGA functional, with the nonlocal rVV10 term for dispersion forces. DFT starts from a learned potential's guess (PET-MAD or PET-OMat) where that lies near the starting structure, and from the starting structure too where the guess goes far. A few collinear magnetic orders are tried wherever a moment survives, and the relaxation keeps the starting symmetry unless such an order lowers it. All this is at 0 K, for perfectly ordered crystals, without zero-point energy, spin–orbit coupling or a Hubbard U."}, "values": {"volume_Å3_per_atom": 42.66, "density_g_per_cm3": 1.56, "formation_energy_eV_per_atom": 0.0, "cohesive_energy_eV_per_atom": 2.21, "band_gap_eV": 0.0, "magnetic_order": "none"}, "structure": {"cell": {"a": 5.547}, "sites": [["Ca", "4a", 0, 0, 0]], "relaxed_in": "r²SCAN+rVV10", "starting_structure": "a measured one from the Crystallography Open Database", "before_relaxation": {"space_group": "Fm-3m", "cell": {"a": 5.588}, "sites": [["Ca", "4a", 0, 0, 0]]}}, "measured": ["Measured at 299 K: a = 5.588 Å (Bernstein and Smith, Acta Crystallographica, 1959; COD 9011033). The relaxed volume is 2.2% smaller."], "notes_on_the_results": {"notes": ["Relaxed Ca: space group Fm-3m, 1 atom in the primitive cell, 42.66 Å³ per atom, 1.56 g/cm³", "Neighbours: Ca has 12 Ca at 3.92 Å [cuboctahedron].", "Formation energy: 0.000 eV per atom, from fcc Ca (space group Fm-3m).", "Magnetism: no moments survive from a start with parallel spins. The first, coarse run had moments, which died in the relaxation.", "Band gap (r²SCAN+rVV10): none, so it is a metal. The density of states at the Fermi level, averaged over about 0.1 eV, is 1.24 per eV per atom."]}, "run_times": {"this_calculation": ["r²SCAN+rVV10 single point (1 atom, 6×6×6 k-mesh, spin-polarised): 3 s on 4 vCPUs (AMD EPYC).", "r²SCAN+rVV10 relaxation, 3 runs (1 atom, 4 steps): from 5 s (17×17×17 k-mesh) to 13 s (13×13×13 k-mesh, spin-polarised) on 4 vCPUs (AMD EPYC), summing to 31 s.", "r²SCAN+rVV10 single point with band energies (1 atom, 1,024 k-points, bands at 177 k-points): 2 s on 4 vCPUs (AMD EPYC).", "Together these used 2.4 vCPU-minutes."]}}